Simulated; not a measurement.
{"formula": "KCaCrO4", "space_group": "P2_1/m", "property": "magnetic ground state among collinear orders", "method": {"name": "r²SCAN+U (U = 1 eV on Cr)", "program": "dft", "known_error": "On oxides and halides with a U in our tests, it told rightly whether a magnet has a net moment or is an antiferromagnet in 158 of 184, missed measured ordered moments by 0.3 μB on average, and gave an order to 10 of 11 that really have none. Its competing phases and elements may have used any of our builds. Put on one zero, their energies agreed within 0.13 meV per atom in nine of ten, but about one magnetic run in fifty ended in another state."}, "notes": ["The moments are spins alone, and a site's is that within a sphere whose radius is about 0.4 of its atom's shortest bond."], "caution": "Some of these results are doubtful; see the notes after them.", "values": {"magnetic_order": "ferromagnetic", "kind_of_order_is_decided_in_this_method": false, "net_moment_μB_per_formula_unit": 1.0, "magnetisation_T": 0.1, "site_moments_μB": {"Cr": 0.76}, "list_of_orders": [{"order": "parallel spins", "energy_meV_per_magnetic_atom": 0}, {"order": "spins opposed in none of the Cr–Cr pairs at 4.35 Å, all at 5.14 Å, all at 5.47 Å and none at 7.19 Å", "energy_meV_per_magnetic_atom": 0.0}, {"order": "spins opposed in none of the Cr–Cr pairs at 4.35 Å, all at 5.14 Å, none at 5.47 Å and all at 7.19 Å", "energy_meV_per_magnetic_atom": 0.0}, {"order": "spins opposed in none of the Cr–Cr pairs at 4.35 Å, none at 5.14 Å, all at 5.47 Å and all at 7.19 Å", "energy_meV_per_magnetic_atom": 0.1}, {"order": "spins opposed in all of the Cr–Cr pairs at 4.35 Å, all at 5.14 Å, none at 5.47 Å and all at 7.19 Å", "energy_meV_per_magnetic_atom": 1.0}]}, "structure": {"cell": {"a": 5.736, "b": 5.703, "c": 7.191, "beta": 106.96}, "sites": [["K", "2e", 0.2026, 0.25, 0.4297], ["Ca", "2e", 0.2872, 0.25, 0.9533], ["Cr", "2e", 0.7418, 0.25, 0.8235], ["O", "2e", 0.9331, 0.25, 0.6836], ["O", "2e", 0.9302, 0.25, 0.0536], ["O", "4f", 0.4535, 0.5187, 0.2028]], "relaxed_in": "r²SCAN+U (U = 1 eV on Cr)", "starting_structure": "a calculated one from the Alexandria database"}, "ground_state": {"method": "r²SCAN+U", "program": "dft", "energy_above_hull_meV_per_atom": 81}, "notes_on_the_results": {"notes": ["By their coarse meshes of k-points, the list's energies can be several meV off.", "The magnetic order is undecided, since the lowest states are too close to rank with confidence. One of them has opposed spins and no net moment, and the values are for another.", "This is the lowest state found from 18 collinear starts. The list's distances and energies, per Cr, are from rougher runs with fewer k-points, on the structure relaxed from parallel spins. With the full k-points, and relaxed only where that promised a gain, the best other state lies within 0.1 meV per Cr of it. The gap depends on the order: in r²SCAN+U and on the same k-points, another state, with opposed spins and no net moment, has a gap that is 0.19 eV wider. In the rougher runs, an opposed order at +0.3 meV per Cr has a gap in r²SCAN+U that is 0.24 eV wider than parallel spins'. The list leaves out further states, from +0.3 up.", "The electrons with a U may settle in several states, and this is the lowest that a search found in this cell. A run that starts from free atoms' orbitals, with high parallel spins, ends instead in another insulating state. That lies 11 meV per atom above the lowest state that a search of the orbitals finds, with both on a starting guess that a learned potential had relaxed and DFT hadn't.", "In our tests on oxides of tetravalent or pentavalent Cr, so narrow a gap in r²SCAN with a U was typically a quarter of HSE06's. So it may be several times too narrow, though the only one that we could set against measurement was too wide."]}}